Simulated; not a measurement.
{"formula": "Am2O2At", "space_group": "C2/m", "property": "magnetic ground state among collinear orders", "method": {"name": "r²SCAN", "program": "dft", "known_error": "On compounds of Ce, Yb and the actinides in our tests, it told rightly whether a magnet has a net moment or is an antiferromagnet in 29 of 41, and gave moments to 30 of 43 that have no magnetic order."}, "notes": ["The moments are spins alone, and a site's is that within a sphere whose radius is about 0.4 of its atom's shortest bond.", "A label such as Am1 counts that element's sites, in the structure's order.", "The values with spin–orbit coupling rest on a further run, with no atom moved and the spins started along c. All the others leave it out.", "The polarisation is averaged over about 0.1 eV.", "Nearly all the compounds of Am and At from which the hull is built are copies of like elements' compounds, so a missing competing phase is likelier than usual.", "Spin–orbit coupling, left out unless a result names it, is strong in At. In our r²SCAN tests it raised four astatides' formation energies by 0.2 eV per At atom, lowered KAtF₄'s by as much, and narrowed the astatides' gaps by up to 0.9 eV.", "A partly filled 5f shell has several states in r²SCAN, and a calculation can end in one that is up to 0.1 eV per atom above the lowest, with another gap and another ranking of the magnetic orders. In our tests, r²SCAN's volumes for metals with moments on americium ran from 4 to 15% too large. In our tests against measurement, r²SCAN bound trivalent americium too weakly, by about 0.8 eV for each Am atom, and tetravalent by 0.4. So it can make americium divalent where it really isn't.", "The moments on americium are the spins alone, without the orbital moment. In trivalent americium, the usual kind, the orbital moment cancels the spin, so americium may really have no moment.", "Without a U, r²SCAN can turn an insulating oxide or halide with moments into a metal.", "r²SCAN can give a metal moments that are too large, or that the real one lacks, and can choose the wrong order."], "caution": "Some of these results are doubtful; see the notes after them.", "values": {"magnetic_order": "ferromagnetic", "kind_of_order_is_decided_in_this_method": true, "net_moment_μB_per_formula_unit": 13.0, "magnetisation_T": 1.3, "site_moments_μB": {"Am1": 5.74, "Am2": 5.61, "O1": -0.08, "O2": -0.08}, "spin_polarisation_at_fermi_level_percent": 100, "whole_band_gap_of_the_insulating_spin_eV": 3.06, "with_spin_orbit": {"sizes_of_spin_moments_μB": {"Am": {"from": 5.44, "to": 5.54}}, "net_spin_moment_μB_per_formula_unit": 12.7}, "without_it_on_the_same_k_points": {"sizes_of_spin_moments_μB": {"Am": {"from": 5.61, "to": 5.74}}, "net_spin_moment_μB_per_formula_unit": 13.0}, "list_of_orders": [{"order": "parallel spins", "energy_meV_per_magnetic_atom": 0}, {"order": "spins opposed in none of the Am1–Am2 pairs at 3.65 Å, none of the Am2–Am2 pairs at 3.68 Å and all of the Am1–Am1 pairs at 4.72 Å", "energy_meV_per_magnetic_atom": 5.6}, {"order": "spins opposed in 1/4 of the Am1–Am2 pairs at 3.65 Å, none of the Am2–Am2 pairs at 3.68 Å and half of the Am1–Am1 pairs at 4.72 Å", "energy_meV_per_magnetic_atom": 16.2}, {"order": "spins opposed in all of the Am1–Am2 pairs at 3.65 Å, all of the Am2–Am2 pairs at 3.68 Å and none of the Am1–Am1 pairs at 4.72 Å", "energy_meV_per_magnetic_atom": 17.4}]}, "structure": {"cell": {"a": 12.873, "b": 4.071, "c": 10.037, "beta": 117.37}, "sites": [["Am", "4i", 0.0141, 0, 0.2736], ["Am", "4i", 0.3423, 0, 0.9423], ["O", "4i", 0.1569, 0, 0.9418], ["O", "4i", 0.4705, 0, 0.835], ["At", "4i", 0.3266, 0, 0.3778]], "relaxed_in": "r²SCAN", "starting_structure": "a guess, made by putting other elements into another crystal's structure, with its cell estimated from like compounds, by learned potentials and a fit to DFT's volumes"}, "ground_state": {"method": "r²SCAN", "program": "dft", "energy_above_hull_meV_per_atom": 0}, "notes_on_the_results": {"notes": ["By their coarse meshes of k-points, the list's energies can be several meV off.", "This is the lowest state found from 25 collinear starts. The list's distances and energies, per Am, are from rougher runs with fewer k-points, on the structure relaxed from parallel spins. With the full k-points, and relaxed only where that promised a gain, the best other state lies 5.6 meV per Am higher. The list leaves out further states, from +22 up.", "It is a half-metal, with its gap in the minority spin. DFT can miss strong correlation in the 5f bands of americium, so the real states at the Fermi level may be quite different.", "Spin–orbit coupling takes the ground state's density of states at the Fermi level from 0.41 to 0.94 per eV per atom. So large a change may come from a sharp peak, and is then unreliable."]}}